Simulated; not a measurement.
{"formula": "Sc2NiIr", "space_group": "P4/mmm", "property": "optical response and colour of a metal", "method": {"name": "r²SCAN", "program": "dft", "known_error": "In our tests on 21 metals, its reflectance near 633 nm missed the measured one by 4 percentage points in the median, but by 19 to 28 in copper, TiN and AuAl₂, and in an earlier test by 38 in VN."}, "notes": ["The spectrum is that of independent particles, without local fields or spin–orbit coupling. The free electrons' damping isn't calculated, but taken as 0.1 eV. The transitions between bands are smeared by 0.1 eV, and their lifetimes, which would smooth peaks and dips, are left out.", "A reflectance is a flat surface's at normal incidence, and the colour is that of its mirror reflection in daylight. They and ε are means over polarisations. The film is free-standing and has that mean ε, and the sunlight is AM1.5G. The sphere is far smaller than the wavelength, and a value for a range is a mean over photon energy. The dip is the lowest clear local minimum from 390 to 750 nm, and its place is only rough.", "The lowest plasmon is taken as the first energy at which ε₁ rises through zero with an ε₂ under 2, or under 5 if that zero is sharp. The strongest peak of energy loss can lie far higher. Over 8 eV ε₁ often grazes zero, so the plasmon can be many eV wide, and another zero could have counted. Its energy hasn't been tested against measurement."], "structure": {"cell": {"a": 4.525, "c": 3.161}, "sites": [["Sc", "2e", 0, 0.5, 0.5], ["Ni", "1a", 0, 0, 0], ["Ir", "1c", 0.5, 0.5, 0]], "relaxed_in": "r²SCAN", "starting_structure": "a calculated one from the Open Quantum Materials Database"}, "values": {"unscreened_plasma_energy_of_free_electrons_eV": 5.6, "least_unscreened_plasma_energy_over_polarisations_eV": 4.92, "polarisation_of_plasmon_and_onset": "across c", "lowest_plasmon_eV": 13.31, "interband_onset_eV": null, "reflectance_percent": {"450 nm": 32, "550 nm": 38, "633 nm": 49, "650 nm": 53}, "permittivity_at_633_nm": {"ε1": -3.4, "ε2": 8.7}, "dip_in_reflectance": {"wavelength_nm": 470, "reflectance_percent": 32}, "interband_ε2": {"0.5 eV": 56, "0.75 eV": 34, "1 eV": 25, "1.25 eV": 19, "1.5 eV": 15, "2 eV": 8.1, "3 eV": 8.0, "5 eV": 12}, "plasmonic_quality_−ε1/ε2_at_633_nm": 0.39, "colour_CIELAB": {"L*": 69, "a*": 7, "b*": 9, "C*": 12}, "sunlight_absorbed_by_an_opaque_piece_percent": 42, "daylight_through_a_10_nm_film_percent": 47, "width_of_hyperbolic_range_eV": 0.0, "absorption_of_a_small_sphere_in_water_um2_per_um3": {"400 to 700 nm": 21, "700 to 1350 nm": 6.4}, "mean_interband_ε2_from_800_to_2500_nm": 27}, "ground_state": {"method": "r²SCAN", "program": "dft", "energy_above_hull_meV_per_atom": 16, "magnetic_order": "none"}, "notes_on_the_results": {"notes": ["The free electrons' plasma energy is 5.60 eV (5.9 across c and 4.9 along c). The plasmon is given for light polarised across c, where the crystal conducts best. That polarisation's ε₁ first rises through zero at 2.14 eV, but with an ε₂ of 8.0 that is too damped to count as a plasmon. The lowest zero that is sharp, or has little loss, is the plasmon at 13.31 eV.", "Up to 8 eV, the mean ε₂ of the transitions between bands has a local peak of 18 at 3.9 eV. For light polarised across c, the ε₂ of the transitions between bands is already over 1 at 0.3 eV, the lowest energy that is looked at, so no onset is given. A clear window, in which it stays under 1 just above the plasmon, is looked for only where the plasmon lies under 5 eV.", "At 633 nm, by axis, ε is −2.5 + 7.5i across c and −5.3 + 11i along c. Depending on the polarisation, it reflects 46% across c and 56% along c, a contrast of 10 points.", "Between 0.5 and 5 eV, a small sphere of it in water absorbs with its most prominent peak at 2.00 eV, where its cross-section for each volume is 25 μm² per μm³ and ε is −1.7 + 7.5i for the polarisation that absorbs most. By 5 eV that cross-section has risen further, to 43. The sphere's plasmon needs ε₁ near −3.5 and a small ε₂.", "From 4.04 eV to 4.43 eV, ε₁ is negative for one polarisation and positive for another, and that is the widest of several such stretches. But to count as hyperbolic it has to be larger in size than ε₂ in both, and no such range is 0.05 eV wide. Within that stretch it comes nearest at 4.28 eV, where ε is 1.4 + 15i across c and −1.5 + 16i along c.", "The remaining notes are on the crystal's structure and ground state.", "The crystal lies 16 meV per atom above another structure of this formula, one from the Materials Project in space group Fm-3m."]}, "run_times": {"this_property": ["r²SCAN single point with independent-particle optics (4 atoms, 882 k-points, 441-point k-mesh for the optics, 71 bands, k·p interpolation between the k-points): 37 s on 4 vCPUs (AMD EPYC)."]}}